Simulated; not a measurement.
{"formula": "Sc2Mn3Si", "space_group": "P6_3/mmc", "property": "magnetic ground state among collinear orders", "method": {"name": "r²SCAN", "program": "dft", "known_error": "On metals of V to Ni other than oxides and halides in our tests, it told rightly whether a magnet has a net moment or is an antiferromagnet in 82 of 96, made strong magnets' net moments 14% too large on average, and gave moments to 13 of 22 that have no magnetic order. Its competing phases and elements may have used any of our builds. Put on one zero, their energies agreed within 0.13 meV per atom in nine of ten, but about one magnetic run in fifty ended in another state."}, "notes": ["The moments are spins alone, and a site's is that within a sphere whose radius is about 0.4 of its atom's shortest bond.", "Moments that are too large can reverse the polarisation's sign, as they do in iron.", "In our tests r²SCAN made most magnetic metals' net moments too large, a few by over half. A weak moment can be several times too large, and even a large one may not be real.", "r²SCAN's large moments on Mn made several metals' volumes over 5% too large in our tests."], "caution": "Some of these results are doubtful; see the notes after them.", "values": {"magnetic_order": "ferrimagnetic", "kind_of_order_is_decided_in_this_method": true, "net_moment_μB_per_formula_unit": 2.8, "magnetisation_T": 0.34, "site_moments_μB": {"Sc": -0.16, "Mn": [3.2, -3.18], "Si": -0.04}, "spin_polarisation_at_fermi_level_percent": -8, "list_of_orders": [{"order": "the ground state's order (spins opposed in 2/3 of the Mn–Mn pairs at 2.61 Å, 2/3 at 4.39 Å and none at 5.11 Å)", "energy_meV_per_magnetic_atom": -31}, {"order": "spins opposed in 2/3 of the Mn–Mn pairs at 2.61 Å, 2/3 at 4.39 Å and 1/3 at 5.11 Å", "energy_meV_per_magnetic_atom": -23}, {"order": "spins opposed in 2/3 of the Mn–Mn pairs at 2.61 Å, 1/3 at 4.39 Å and 2/3 at 5.11 Å", "energy_meV_per_magnetic_atom": -19.4}, {"order": "spins opposed in 1/3 of the Mn–Mn pairs at 2.61 Å, 1/3 at 4.39 Å and 1/3 at 5.11 Å", "energy_meV_per_magnetic_atom": -6.2}, {"order": "parallel spins on Mn with Sc opposed", "energy_meV_per_magnetic_atom": 0}]}, "structure": {"cell": {"a": 5.182, "c": 8.314}, "sites": [["Sc", "4f", "1/3", "2/3", 0.0631], ["Mn", "6h", 0.8311, 0.6622, 0.25], ["Si", "2a", 0, 0, 0]], "relaxed_in": "r²SCAN", "starting_structure": "a calculated one from the Materials Project"}, "ground_state": {"method": "r²SCAN", "program": "dft", "energy_above_hull_meV_per_atom": 39}, "notes_on_the_results": {"notes": ["By their coarse meshes of k-points, the list's energies can be several meV off.", "The polarisation is averaged over about 0.1 eV, and is negative since it favours the minority spin.", "Spins are opposed in 2/3 of the Mn–Mn pairs at 2.56 Å and in 2/3 at 2.63 Å.", "This is the lowest state found from 14 collinear starts. The list's distances and energies, per Mn, are from rougher runs with fewer k-points, on the structure relaxed from parallel spins. With the two compared states relaxed and with the full k-points, this state lies 71 meV per Mn below the state whose large Mn spins are parallel. The list leaves out further states, from −1.7 up.", "By our own fit to the orders' energies, the couplings compete. So a non-collinear order, which this search leaves out, is likely to be lower.", "In its magnetic order, a distortion strains the crystal by up to 1.9% and shifts atoms by up to 0.03 Å, which is averaged out in the structure that is given."]}}